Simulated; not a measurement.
{"formula": "Sc2Zr2BiSb", "space_group": "I4mm", "property": "Mössbauer parameters", "of": {"nucleus": "121Sb"}, "method": {"name": "r²SCAN", "program": "dft", "known_error": "In our tests its isomer shifts missed 16 measured ones by 0.5 mm/s on average, and its quadrupole couplings missed 83 measured ones of various elements, three of them Sb's, by 10% in the median."}, "notes": ["The parameters are for atoms at rest. Velocities are for the γ ray of 37.13 keV. The coupling is eQVzz, for the ground level's tabulated quadrupole moment Q of −543 mb (Stone, IAEA, INDC(NDS)-0833, 2021).", "The isomer shift is against InSb, from the density at the nucleus by a straight line that is fitted to the measured shifts of 16 sites. In our tests that line put InSb itself at +0.47 mm/s, and not at zero. How well it ranks similar crystals hasn't been tested.", "Spin–orbit coupling is left out, which can move the gradients at and beside Bi and Sb. In our tests it moved some heavy elements' by next to nothing, and Bi's in Bi₂Se₃ by over half."], "structure": {"cell": {"a": 4.206, "c": 16.06}, "sites": [["Sc", "2a", 0, 0, 0], ["Sc", "2a", 0, 0, 0.3457], ["Zr", "4b", 0, 0.5, 0.1681], ["Bi", "2a", 0, 0, 0.8132], ["Sb", "2a", 0, 0, 0.5296]], "relaxed_in": "r²SCAN", "starting_structure": "a calculated one from the Open Quantum Materials Database"}, "values": {"sites": {"Sb": {"isomer_shift_mm_per_s": 2.14, "quadrupole_coupling_mm_per_s": 0.72, "Vzz_1e21_V_per_m2": -1.63, "asymmetry": 0, "Vzz_axis": "along c (towards a neighbouring Sc)"}}}, "ground_state": {"method": "r²SCAN", "program": "dft", "energy_above_hull_meV_per_atom": 11, "magnetic_order": "none"}, "notes_on_the_results": {"notes": ["By Löwdin's projections, Sb's valence shell holds 1.52 s and 3.97 p electrons, of which the p orbital along the axis of Vzz holds 1.33 electrons, and the two across it 1.32 each on average. These counts move charge from anions to cations, so they compare only between sites with like neighbours, and to about 0.03 electron. In our tests an imbalance of under 0.2 electron followed the gradient poorly. In a few test crystals an s electron was worth about −19 mm/s of shift, and a p electron +1."]}, "run_times": {"this_property": ["r²SCAN single point with electric field gradients (6 atoms, 3,087 k-points): 16 s on 16 vCPUs (AMD EPYC).", "r²SCAN single point with electric field gradients (6 atoms, 1,600 k-points): 26 s on 4 vCPUs (AMD EPYC).", "r²SCAN single point (6 atoms, 576 k-points): 17 s on 4 vCPUs (AMD EPYC).", "Together these used 7.1 vCPU-minutes."]}}